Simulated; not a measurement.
{"formula": "Cr2GeC", "space_group": "P6_3/mmc", "property": "relaxed structure and ground state", "method": {"name": "B3LYP", "program": "dft", "in_general": "The crystal is relaxed with density functional theory in a plane-wave PAW code, using B3LYP, a hybrid functional that was fitted to molecules, with a fifth of exact exchange, with spin. DFT starts from a learned potential's guess (PET-MAD or PET-OMat) where that lies near the starting structure, and from the starting structure too where the guess goes far. A few collinear magnetic orders are tried wherever a moment survives, and the relaxation keeps the starting symmetry unless such an order lowers it. All this is at 0 K, for perfectly ordered crystals, without zero-point energy, spin–orbit coupling, a Hubbard U or long-range dispersion forces. Here r²SCAN relaxes each crystal first and searches its magnetic orders. B3LYP then relaxes it again on a coarser k-mesh, and its energy is corrected to the usual mesh by the change that r²SCAN shows between the two. In HSE06, where we tested it, that leaves an error of about 2 meV per atom in an insulator, and up to 20 in a metal. Where both functionals give a crystal no moments and a gap of over 0.15 eV, and r²SCAN shows that the coarser mesh displaces its structure, that is corrected in the same way.", "caveats": ["In a magnetic alloy or element, B3LYP has several states of the d orbitals, and one of lower symmetry may lie below this one. In our tests in HSE06 one did in four of eight such metals, by 0.04 to 0.21 eV per atom. Opposed spins can themselves lower the symmetry and reach such a state, so the difference between the two orders may be off by as much."]}, "notes": ["In a magnetic alloy or element, B3LYP has several states of the d orbitals, and one of lower symmetry may lie below this one. In our tests in HSE06 one did in four of eight such metals, by 0.04 to 0.21 eV per atom. Opposed spins can themselves lower the symmetry and reach such a state, so the difference between the two orders may be off by as much.", "B3LYP began from r²SCAN's result, and ran on a coarser k-mesh. Its energy is corrected to the usual mesh by the change that r²SCAN shows between the two, which in a metal leaves it uncertain by 5 to 20 meV per atom."], "values": {"volume_Å3_per_atom": 12.75, "density_g_per_cm3": 6.14, "formation_energy_eV_per_atom": 0.11, "band_gap_eV": 0.0, "magnetic_order": "antiferromagnetic", "net_spin_moment_μB_per_formula_unit": 0.0, "largest_atomic_spin_moment_μB": 2.34}, "structure": {"cell": {"a": 3.07, "c": 12.495}, "sites": [["Cr", "4f", "1/3", "2/3", 0.5837], ["Ge", "2c", "1/3", "2/3", 0.25], ["C", "2a", 0, 0, 0]], "relaxed_in": "B3LYP", "starting_structure": "a calculated one from the Materials Project", "before_relaxation": {"space_group": "P6_3/mmc", "cell": {"a": 2.982, "c": 12.217}, "sites": [["Cr", "4f", "1/3", "2/3", 0.5888], ["Ge", "2c", "1/3", "2/3", 0.25], ["C", "2a", 0, 0, 0]]}}, "notes_on_the_results": {"notes": ["Relaxed Cr₂GeC: space group P6_3/mmc, 8 atoms in the primitive cell, 12.75 Å³ per atom, 6.14 g/cm³", "Neighbours: Cr has 3 C at 2.06 Å, 3 Ge at 2.73 Å and 9 Cr (3 at 2.74 and 6 at 3.07 Å). Ge has 6 Cr at 2.73 Å and 6 Ge at 3.07 Å [anticuboctahedron]. C has 6 Cr at 2.06 Å [CCr₆ octahedron, angles 84 to 96°].", "Formation energy: 0.110 eV per atom, from antiferromagnetic bcc Cr (space group Im-3m), Ge (space group Fd-3m) and graphite (space group P6_3/mmc).", "Magnetism: antiferromagnetic, with no net moment. Spins are opposed in all of the Cr–Cr pairs at 2.74 Å and in none at 3.07 Å. The spins form (001) layers 2.1 to 4.2 Å apart, two up and two down. The moments within atomic spheres, whose radii are about 0.4 of each atom's shortest bond and so grow with it, are Cr ±2.32, Ge ±0.07 μB. r²SCAN searched the magnetic orders from 21 collinear starts, and its best with opposed spins was then relaxed in B3LYP, as were parallel spins. In B3LYP it lies 75 meV per Cr below them, give or take 40 on these k-meshes. In r²SCAN itself, the best order with opposed spins lies 52 meV per Cr below parallel spins.", "r²SCAN had relaxed the crystal to 11.92 Å³ per atom.", "Band gap (B3LYP): none, so it is a metal."]}, "run_times": {"this_calculation": ["r²SCAN single point, 25 runs (8 atoms): from 6 s (128 k-points, spin-polarised) to 37 s (432 k-points, spin-polarised, light settings) on 4 vCPUs (Intel Xeon), summing to 7.3 min.", "r²SCAN single point, 8 runs (16 atoms, spin-polarised): from 6 s (216 k-points, light settings) to 58 s (462 k-points) on 16 vCPUs, summing to 2.3 min.", "r²SCAN relaxation, 10 runs (spin-polarised): from 9 s (8 atoms, 676 k-points, 7 steps) to 60 s (16 atoms, 192 k-points, 5 steps) on 16 vCPUs, summing to 4.8 min.", "r²SCAN relaxation (8 atoms, 588 k-points, spin-polarised, 9 steps): 3.3 min on 16 vCPUs (Intel Xeon).", "B3LYP single point, 6 runs (8 atoms, 243 k-points, spin-polarised): 2.7 to 6.5 min each on 16 vCPUs, summing to 23 min.", "B3LYP relaxation, 4 runs (8 atoms, spin-polarised): from 3.2 min (128 k-points, 4 steps) to 20 min (243 k-points, 5 steps) on 16 vCPUs, summing to 38 min.", "Together these used 19 vCPU-hours."]}}